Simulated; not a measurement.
{"formula": "Ag3Ga4", "space_group": "C2/m", "property": "orbital make-up of the electronic states", "method": {"name": "r²SCAN, with Löwdin's projections of the states", "program": "our DFT code", "known_error": "In our tests on 61 crystals, our DFT code and VASP agreed within 0.05 eV on a centre and 1 point on a share nine times in ten, but another choice of orbitals often changes a share by 10 to 60% of itself, and typically moves a centre by 0.1 eV, or by 0.3 for an early metal's d and 0.7 for a metal's p."}, "notes": ["Our DFT code projects the states on free atoms' orbitals, made orthogonal by Löwdin's method, and our own script averages over energy, so counts and shares are approximate.", "A shell's centre is the mean energy of the middle 80% of its filled states, over all its element's atoms, and its marks are the means around their 10% and 90% points. Its count includes its share of the bonds, so a formally empty shell has one too.", "Energies are from the Fermi level, and states are counted down to −12 eV, or −17 for Ga 4s and Ga 4p. A shell may have gaps between its marks, so its centre is a mean and needn't be a level. Weight in a distant band can pull a mark far out, and the centre too.", "Densities of states are of both spins, and are converged to about 5%, except beside narrow peaks and in dips. Those at the Fermi level are averaged over about 0.1 eV, so beside a steep edge they take in its tail.", "The rest of the states lies in shells that aren't named, such as most elements' outer s, or in no orbital, as between the atoms. Most metals' empty p shells aren't projected on, so their neighbours' counts and shares take in part of that weight."], "caution": "The crystal's structure or ground state is in some doubt; see the notes after the results.", "values": {"filled_shells": {"Ag 4d": {"electrons_per_atom": 9.7, "centre_eV": -5.5, "lower_mark_eV": -6.6, "upper_mark_eV": -4.3}, "Ga 4s": {"electrons_per_atom": 1.3, "centre_eV": -5.97, "lower_mark_eV": -9.4, "upper_mark_eV": -1.4}, "Ga 4p": {"electrons_per_atom": 2.1, "centre_eV": -3.7, "lower_mark_eV": -8.2, "upper_mark_eV": -0.6}}, "states_at_the_fermi_level_per_eV_per_atom": 0.29, "mean_states_per_eV_per_atom_in_ranges_from_the_fermi_level": {"−1.5 to 0 eV": 0.32, "−0.3 to 0 eV": 0.29, "0 to 0.3 eV": 0.29, "0 to 1.5 eV": 0.32}, "shares_at_the_fermi_level_percent": {"Ga 4p": 62, "Ga 4s": 19, "Ag 4d": 8, "the rest": 11}, "states_at_the_fermi_level_per_eV_per_atom_of_its_element": {"Ag 4d": 0.055, "Ga 4s": 0.094, "Ga 4p": 0.31}}, "structure": {"cell": {"a": 13.223, "b": 3.127, "c": 6.786, "beta": 116.45}, "sites": [["Ag", "2a", 0, 0, 0], ["Ag", "4i", 0.2408, 0, 0.3105], ["Ga", "4i", 0.0779, 0, 0.4456], ["Ga", "4i", 0.357, 0, 0.0834]], "relaxed_in": "r²SCAN", "starting_structure": "a calculated one from the Alexandria database"}, "ground_state": {"method": "r²SCAN", "program": "our DFT code", "energy_above_hull_meV_per_atom": 82, "magnetic_order": "none"}, "notes_on_the_results": {"notes": ["Within 1.5 eV of the Fermi level the density of states, per eV and atom and averaged over about 0.1 eV, is highest (0.35) at −1.30 eV. Within 1.5 eV of the Fermi level it is lowest (0.28) at −0.10 eV.", "The remaining notes are on the crystal's structure and ground state.", "Another structure of this formula, one from Alexandria in space group P-1, lies 5 meV per atom below the crystal."]}, "run_times": {"this_property": ["Our DFT code, r²SCAN single point with density of states (7 atoms, 864 k-points, 5,324-point k-mesh for the density of states): 32 s on 16 vCPUs (AMD EPYC)."]}}